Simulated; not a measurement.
{"formula": "MgSn2O3", "space_group": "Pnma", "property": "point defect", "of": {"defect": "Mg vacancy"}, "method": {"name": "r²SCAN supercell at one k-point, searched from several starting structures in PBEsol, corrected for its size, and set against HSE06's band edges", "program": "VASP 6.6.1, with our DFT code for the band edges and the permittivity, and pydefect 0.10.1 for the correction"}, "notes": ["Charges from +2 to −2 were calculated, in a supercell of 96 atoms whose images lie 9.6 Å apart. There, at one mean-value k-point, away from Γ, VASP relaxed 29 defect structures with PBEsol, and then, with r²SCAN, the best at each charge that the defect held. A relaxation stops, often at its first step in the second functional, once it is predicted to gain under 4 meV more in the first or 8 meV in the second, and that gain is counted. One that runs out of steps may have up to 50 meV left. The size correction (after Kumagai and Oba) uses a static permittivity of 12 to 20 by axis.", "At a charge of 0 or above, the vacancy's holes can bond the anions around it in many ways. So further starting structures brought those anions together, or moved one towards the empty site. The most promising new structures, if any, were also relaxed in r²SCAN, and count where it finds them clearly lower. A still lower one isn't ruled out.", "The remaining notes are on the crystal's structure and ground state.", "The gap in r²SCAN is typically 20 to 30% too narrow, by our tests."], "caution": "Some of these results are doubtful; see the notes after them.", "structure": {"cell": {"a": 6.298, "b": 3.62, "c": 16.485}, "sites": [["Mg", "4c", 0.2205, 0.25, 0.1681], ["Sn", "4c", 0.2677, 0.25, 0.5037], ["Sn", "4c", 0.3571, 0.25, 0.8326], ["O", "4c", 0.0409, 0.25, 0.2675], ["O", "4c", 0.088, 0.25, 0.0513], ["O", "4c", 0.1771, 0.25, 0.6346]], "relaxed_in": "r²SCAN", "starting_structure": "a calculated one from the Open Quantum Materials Database"}, "values": {"host_band_gap_eV": 1.62, "stable_charges": [0, -1, -2], "transition_levels": [{"charges": "0/-1", "above_valence_band_eV": 0.04, "below_conduction_band_eV": 1.59, "kind": "shallow acceptor"}, {"charges": "-1/-2", "above_valence_band_eV": 0.15, "below_conduction_band_eV": 1.47, "kind": "shallow acceptor"}], "formation_energy_with_fermi_level_at_valence_band_top_eV": {"0": 2.73, "-1": 2.76, "-2": 2.91}, "formation_energy_with_fermi_level_in_mid_gap_eV": 1.29, "growth_for_these_energies": {"favours_the_defect": "most", "chemical_potentials_from_elements_at_0_K_eV": {"Mg": -3.18}, "in_equilibrium_with": ["the phases into which the crystal would decompose, in its place", "elemental Sn", "solid SnO₂ from the Materials Project", "solid Mg₂SnO₄ from Alexandria"]}}, "ground_state": {"method": "r²SCAN", "program": "our DFT code", "energy_above_hull_meV_per_atom": 101, "magnetic_order": "none"}, "notes_on_the_results": {"notes": ["Aligned by the mean electrostatic potential, HSE06's valence-band top lies 0.23 eV below r²SCAN's, and its conduction-band bottom 0.12 eV above r²SCAN's, whose gap is 1.27 eV with the supercell's settings. These values leave out spin–orbit coupling, which hardly changes the ground state's gap. Unless it is said below, a deep level stays put while those edges move, so its depth changes by that edge's shift.", "The level (0/−1) is shallow: no deeper state of its hole was found by a search that began in PBEsol, and a hydrogen-like model with a calculated band mass of 0.69 free-electron masses binds it by roughly 0.038 eV. The level (−1/−2) is shallow: no deeper state of its hole was found by a search that began in PBEsol, and a hydrogen-like model with a calculated band mass of 0.69 free-electron masses binds it by roughly 0.15 eV.", "At a charge of −2, its 5 nearest O (at first 1.99 to 2.28 Å away) move about 0.15 Å outwards.", "These energies put the crystal 101 meV per atom above its competing phases of other formulas, so it is taken as level with them, which narrows the chemical potentials' range or fixes them.", "O₂ is taken as no richer than at 1000 K and 1 bar, and all else is at 0 K. With the Fermi level less than 0.17 eV below the conduction-band bottom its energy is below zero, so it would form until it had pushed the Fermi level back. No growth is in equilibrium with so unstable a crystal. Its own atoms' chemical potentials are on average 0.10 eV higher than those that are used, and one element's may be many times that, which would shift the formation energies, but not the levels."], "on_the_method": {"known_error": "This sort of defect wasn't checked systematically, but donors' levels deeper than 0.1 eV were 0.4 eV from measured ones on average, and anion vacancies' 0.6 eV; formation energies were 0.5 eV off for Schottky and Frenkel pairs, nearly all in halides, and a like calculation of neutral oxygen vacancies was 0.8 eV off."}}, "run_times": {"this_property": ["Our DFT code, r²SCAN single point (24 atoms, 30 k-points): 14 s on 4 vCPUs (AMD EPYC).", "Our DFT code, HSE06 single point with band energies (24 atoms, 64 k-points, bands at 1 k-point): 2.7 min on 32 vCPUs (AMD EPYC).", "Our DFT code, r²SCAN single point with band energies (24 atoms, 64 k-points, bands at 4 k-points): 30 s on 4 vCPUs (AMD EPYC).", "Our DFT code, r²SCAN DFPT Γ-point phonons, permittivity and Born charges with their ground state (24 atoms, 48 k-points, 231-point k-mesh for the density and further k-points of its own for the field's response): 4.8 min on 16 vCPUs (AMD EPYC).", "pydefect, finite-size charge corrections, 21 runs: 2 to 4 s each on 4 vCPUs, summing to 56 s.", "Its runs, timed or not, include those on the perfect crystal, and any on an element, but not those behind its hull of competing phases."]}}